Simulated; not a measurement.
{"fragment": "CH3N", "formula": "CH3N", "face": "ε-TaN(10-11)", "about": "Part of a network of reactions for the thermal atomic layer deposition of TaN on itself. The slab was cut from the crystal at rev-vdW-DF2's lattice (a = 5.210, c = 2.913 Å), and is 9.2 Å thick, with its lowest 58% of atoms held and N outermost. In rev-vdW-DF2 it had the lowest surface energy of 12 endings with the film's own formula, of 4 low-index faces that aren't polar, each in its smallest cell. In rev-vdW-DF2's tests of this slab with Cl, CO and an adatom, a finer k-mesh than the energies' moved an energy of adsorption by up to 0.02 eV (0.7%), a wider cell (where the site was the same) by 0.006 eV (0.3%), and more held layers by 0.03 eV (1.1%), where the percentages are of those energies' mean size. Vibrations are taken on a rigid slab, so by the reduced mass the stretch of a bond to one of its N, other than H's, can be a quarter or more too low. The film is taken to be this form of the crystal, though it may grow in another, or be amorphous.", "method": "Plane-wave PAW DFT. rev-vdW-DF2 made the structures and vibrations, from starts that learned potentials proposed, and r²SCAN+rVV10, optB88-vdW and RPBE are single points on those structures. optB88-vdW is close kin to rev-vdW-DF2, so their agreement shows little, and RPBE has no dispersion, so it binds large fragments too weakly. A star marks what is adsorbed. Each fragment is alone in its cell on a clean face, where a film that grows is crowded and rough. Energies are electronic, with no zero-point energy unless they say so. The slab is Ta48N48, with its lowest 56 atoms held, in a cell of 1.12 nm² by 25 Å, with a dipole correction. Its k-mesh is 2×2 shifted for structures and 3×3 shifted for energies, which are extrapolated from a Gaussian smearing of 0.2 eV. Each energy had a search for lower electronic states. rev-vdW-DF2's also tested for a magnet, and the other methods have spin only where it found one. Free molecules and solids were relaxed in rev-vdW-DF2 too, in cells and meshes of their own, and each method has one cutoff for them and the slab. Atoms count as bonded within 1.22 times the sum of their covalent radii plus 0.1 Å, and hollows of different stacking aren't told apart. Wavenumbers are with the slab held still, so by the reduced mass the stretch of a bond to one of its atoms is too low, by up to about half where that atom is much the lighter.", "search": "The learned potential PET-MAD relaxed 40 starts, which were made by docking it at random sites. It then tried 16 changes to the lowest. Another learned potential relaxed 96 more starts. DFT relaxed 2 of the proposed structures.", "known_errors": ["Against 9 binding energies of H, O and small molecules on Ru, Rh and Ir, derived from measurements, the mean absolute error was 0.33 eV (29% of the mean size) in rev-vdW-DF2, 0.49 (43%) in r²SCAN+rVV10, 0.33 (29%) in optB88-vdW and 0.29 (25%) in RPBE. In rev-vdW-DF2, all of them were too strong. RPBE's error is mostly that of NH₃ and two alkanes, which it binds too weakly or not at all. In rev-vdW-DF2, 7 differences between them of over 0.2 eV (0.61 on average) were 25% off, and 100% had the right sign. So rev-vdW-DF2 missed our pass mark (0.2 eV and 25%, with differences under 50% off and 85% right in sign). Trends between faces are barely tested. No measured case had a halogen, a precursor or a large ligand, or was on Mo or a compound.", "A random 75 early fragments were searched again, about three times as hard and from another seed. In rev-vdW-DF2 that found a state over 0.1 eV lower (3% of a mean formation energy) in 6 of them, by at most 0.8 eV. The larger ones among them had had about 50 to 65 starts on PET-MAD, where later ones have 112."], "first_starts_that_became_something_else_on_PET-MAD": {"HCN* + 2 H*": 1}, "formation_energy_eV": {"reaction": "CH4(g) + NH3(g) → CH3N* + 2 H2(g)", "rev-vdW-DF2": -0.79, "r²SCAN+rVV10": -0.75, "optB88-vdW": -0.9, "RPBE": -0.02, "range": "0.88 eV, 143% of their mean size (0.15 eV without RPBE)", "signs": "too near zero to tell"}, "in_rev-vdW-DF2": {"bonded": "N to 2 Ta", "bonds_to_the_slab_Å": {"N5–Ta(s)": [2.02, 2.12]}, "own_bonds_Å": {"C1–H2": 1.11, "C1–H3": 1.1, "C1–H4": 1.1, "C1–N5": 1.46}, "bader_charge_e": -0.97, "bader_charges_e": {"C1": 0.34, "H2": 0.0, "H3": -0.0, "H4": 0.01, "N5": -1.32}, "work_function_eV": {"clean": 4.28, "with_it": 4.11}, "d_band_centre_of_the_bonded_atoms_when_clean_eV": 0.93, "largest_move_of_a_slab_atom_Å": 0.09, "wavenumbers_cm-1": "93 105 174 298 377 497 1038 1088 1096 1386 1416 1432 2879 2937 2964", "poses_and_their_eV_above_it_on_the_structures_mesh": [["N to 2 Ta", 0.0], ["N to 3 Ta", 0.02]], "structure_Å": "C1 0.00 0.00 1.87; H2 1.06 0.33 1.92; H3 -0.57 0.59 2.60; H4 -0.02 -1.06 2.18; N5 -0.53 0.15 0.52; Ta(s) 0.31 -0.80 -1.18; Ta(s) -0.95 1.84 -0.51"}, "run_times": ["a search for a fragment's poses with the learned potential PET-MAD (101 atoms): 201 s on 16 vCPUs (AMD EPYC).", "relaxations with a learned potential, and not DFT (101 atoms): 18 s on one shared H100.", "rev-vdW-DF2 relaxation of a slab, 3 runs (96 to 101 atoms): 72 to 612 s each on 16 vCPUs (AMD EPYC, Intel Xeon).", "rev-vdW-DF2 single point on a slab, with a search for lower electronic states, 4 runs (96 to 101 atoms): 51 to 1,086 s each on 16 vCPUs (AMD EPYC, Intel Xeon).", "r²SCAN+rVV10 single point on a slab, with a search for lower electronic states, 2 runs (96 to 101 atoms): 363 to 514 s each on 16 vCPUs (Intel Xeon).", "optB88-vdW single point on a slab, with a search for lower electronic states, 2 runs (96 to 101 atoms): 78 to 108 s each on 16 vCPUs (AMD EPYC).", "RPBE single point on a slab, with a search for lower electronic states, 2 runs (96 to 101 atoms): 123 to 153 s each on 16 vCPUs (AMD EPYC, Intel Xeon).", "rev-vdW-DF2 force constants of an adsorbate by finite differences in the DFT code (101 atoms): 678 s on 16 vCPUs (AMD EPYC)."]}